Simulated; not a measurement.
{"formula": "Co2RuIr2", "space_group": "C2/m", "property": "magnetocrystalline anisotropy and orbital moments", "method": {"name": "r²SCAN with spin–orbit coupling, in the projected form, by second variation, summed by tetrahedra", "program": "dft", "known_error": "On 20 ferromagnetic metals in our tests, given their measured structures and orders, it had the measured easy direction for 16 and the anisotropy constant within a factor of two for 10, but another order can reverse its sign. r²SCAN has no unique form for spins that can tilt. On 60 random magnets with small cells, in the DFT code but with smearing, older PAW data and coarser k-meshes, the spin–orbit part in its multicollinear form, which we trust less, differed from the projected form's by a median of 21%, and had the other sign for 6. In the projected form, second variation came within 10% of self-consistent runs for 56 of the 58 of those that had both."}, "notes": ["With so heavy an element, second variation can be a third off a self-consistent result.", "The anisotropy is for 0 K, and includes the dipolar energy. We haven't tested the orbital moments against measurements.", "The remaining notes are on the crystal's structure and ground state.", "r²SCAN puts the magnetic metals Cr, Fe and Co too low in energy beside many of their compounds, so one that has been made can seem unstable, most of all where that element is among its competing phases.", "r²SCAN can give a metal moments that are too large, or that the real one lacks, and can choose the wrong order."], "caution": "The crystal's structure or ground state is in some doubt; see the notes after the results.", "structure": {"cell": {"a": 8.258, "b": 3.69, "c": 5.894, "beta": 134.56}, "sites": [["Co", "4i", 0.389, 0, 0.185], ["Ru", "2a", 0, 0, 0], ["Ir", "4i", 0.1964, 0, 0.5995]], "relaxed_in": "r²SCAN", "starting_structure": "a calculated one from the Alexandria database"}, "values": {"anisotropy_constant_MJ_per_m3": 5.96, "anisotropy_energy_meV_per_magnetic_atom": 1.2, "easy_axis": "b", "hard_axis": "[403]", "direction_is_clear_of_the_k_point_error": true, "orbital_moments_μB": {"spins along b": {"Co": 0.078, "Ir": -0.012}, "spins along [0.19 0 1]": {"Co": 0.061, "Ir": -0.007}}}, "ground_state": {"method": "r²SCAN", "program": "dft", "energy_above_hull_meV_per_atom": 113, "magnetic_order": "antiferromagnetic"}, "notes_on_the_results": {"notes": ["In the calculated order, spins are parallel out to 3.69 Å, and opposed in all of the Co–Co pairs at 3.71 Å and in all at 4.52 Å. The real crystal's pattern can be another.", "Spin–orbit coupling is added to the collinear state by second variation. In r²SCAN the spin moments within atomic spheres are Co ±1.80, Ir ±0.11 μB.", "The easiest direction is b. Spins along [0.19 0 1] cost 1.19 meV per magnetic atom more, and along [403], the hardest, 1.91. The barrier between the first two is K = 5.96 MJ/m³, to within about 0.30 from the k-points and how they are summed.", "In meV per magnetic atom, the energy along [0.19 0 1] less that along b is made of +1.06 from spin–orbit coupling in second variation with smearing, +0.12 from removing the smearing and +0.01 from the dipolar fields between the atoms (without a sample's shape). Half the change in each element's spin–orbit energy is Co +0.07, Ru +0.00, Ir +0.77. That splits what two elements cause together equally between them, and would add up to the first part if second order were exact.", "Orbital moments are means over a site's atoms, projected on orthogonalised (Löwdin) atomic orbitals, in second variation, and positive where parallel to the atom's spin.", "The dipolar part is summed over the spin density of the run without spin–orbit coupling. It leaves out each atom's field on itself, taking an atom to be all the points that lie nearest to it.", "In its projected form, r²SCAN sees the spin density only along the direction that is being tested, so a tilt of the spins away from that direction has no exchange field.", "The finest k-mesh has 2,880 points. The directions' energies are summed on it by tetrahedra, which have no smearing but converge more slowly with the k-mesh. The density, the spin and orbital moments and the elements' shares have a Gaussian smearing of 0.1 eV. The PAW data and the cutoff, of 627 eV, are the defaults of the DFT code.", "The remaining notes are on the crystal's structure and ground state.", "Against the structure on which the magnetic orders were first compared, the lowest one's relaxation strains the crystal by up to 1.2% and shifts atoms by up to 0.06 Å."]}, "run_times": {"this_property": ["r²SCAN single point (10 atoms, 360 k-points, spin-polarised): 42 s on 8 vCPUs (Intel Xeon).", "NumPy and SciPy, dipolar sum over the spin density: 4 s on 8 vCPUs (Intel Xeon).", "r²SCAN single point with force-theorem magnetic anisotropy, continued from the converged state (10 atoms, 360 k-points, 2,880-point k-mesh for the non-self-consistent bands, spin-polarised): 7.2 min on 8 vCPUs (Intel Xeon).", "Together these used 64 vCPU-minutes."]}}